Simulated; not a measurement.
{"formula": "Ni3Zn2Al", "space_group": "P-3m1", "property": "optical response and colour of a metal", "method": {"name": "r²SCAN", "program": "dft", "known_error": "In our tests on 21 metals, its reflectance near 633 nm missed the measured one by 4 percentage points in the median, but by 19 to 28 in copper, TiN and AuAl₂, and in an earlier test by 38 in VN."}, "notes": ["The spectrum is that of independent particles, without local fields or spin–orbit coupling. The free electrons' damping isn't calculated, but taken as 0.1 eV. The transitions between bands are smeared by 0.1 eV, and their lifetimes, which would smooth peaks and dips, are left out.", "A reflectance is a flat surface's at normal incidence, and the colour is that of its mirror reflection in daylight. They and ε are means over polarisations. The film is free-standing and has that mean ε, and the sunlight is AM1.5G. The sphere is far smaller than the wavelength, and a value for a range is a mean over photon energy.", "The lowest plasmon is taken as the first energy at which ε₁ rises through zero with an ε₂ under 2, or under 5 if that zero is sharp. The strongest peak of energy loss can lie far higher. Over 8 eV ε₁ often grazes zero, so the plasmon can be many eV wide, and another zero could have counted. Its energy hasn't been tested against measurement."], "caution": "The crystal's structure or ground state is in some doubt; see the notes after the results.", "values": {"unscreened_plasma_energy_of_free_electrons_eV": 6.61, "least_unscreened_plasma_energy_over_polarisations_eV": 6.46, "polarisation_of_plasmon_and_onset": "none, as they are those of the mean ε", "lowest_plasmon_eV": 16.61, "interband_onset_eV": null, "reflectance_percent": {"450 nm": 41, "550 nm": 53, "633 nm": 56, "650 nm": 57}, "permittivity_at_633_nm": {"ε1": -5.2, "ε2": 11}, "interband_ε2": {"0.5 eV": 24, "0.75 eV": 9.5, "1 eV": 9.4, "1.25 eV": 11, "1.5 eV": 13, "2 eV": 11, "3 eV": 5.2, "5 eV": 7.1}, "plasmonic_quality_−ε1/ε2_at_633_nm": 0.45, "colour_CIELAB": {"L*": 78, "a*": -2, "b*": 12, "C*": 13}, "sunlight_absorbed_by_an_opaque_piece_percent": 36, "daylight_through_a_10_nm_film_percent": 39, "width_of_hyperbolic_range_eV": 0.0, "absorption_of_a_small_sphere_in_water_um2_per_um3": {"400 to 700 nm": 29, "700 to 1350 nm": 6.7}, "mean_interband_ε2_from_800_to_2500_nm": 12}, "structure": {"cell": {"a": 4.035, "c": 4.947}, "sites": [["Ni", "1a", 0, 0, 0], ["Ni", "2d", "1/3", "2/3", 0.3385], ["Zn", "2d", "1/3", "2/3", 0.8371], ["Al", "1b", 0, 0, 0.5]], "relaxed_in": "r²SCAN", "starting_structure": "a calculated one from the Alexandria database"}, "ground_state": {"method": "r²SCAN", "program": "dft", "energy_above_hull_meV_per_atom": 11, "magnetic_order": "none"}, "notes_on_the_results": {"notes": ["The free electrons' plasma energy is 6.61 eV (6.7 across c and 6.5 along c). The mean ε₁ first rises through zero at 2.95 eV, but with an ε₂ of 5.6 that is too damped to count as a plasmon. The lowest zero that is sharp, or has little loss, is the plasmon at 16.61 eV.", "Up to 8 eV, the mean ε₂ of the transitions between bands has local peaks of 13 at 1.5 eV, 23 at 4.1 eV and 7.6 at 6.2 eV. It is already over 1 at 0.3 eV, the lowest energy that is looked at, so no onset is given. A clear window, in which it stays under 1 just above the plasmon, is looked for only where the plasmon lies under 5 eV.", "Between 0.5 and 5 eV, a small sphere of it in water absorbs with its most prominent peak at 2.84 eV, where its cross-section for each volume is 42 μm² per μm³ and ε is −0.89 + 6.1i. By 5 eV that cross-section has risen further, to 71. The sphere's plasmon needs ε₁ near −3.5 and a small ε₂.", "The remaining notes are on the crystal's structure and ground state.", "Another structure of this formula, one from Alexandria in space group P4/mmm, lies 8 meV per atom below the crystal."]}, "run_times": {"this_property": ["r²SCAN single point with independent-particle optics (6 atoms, 972 k-points, 82 bands, k·p interpolation between the k-points): 52 s on 4 vCPUs (AMD EPYC)."]}}